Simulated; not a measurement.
{"formula": "Ta6Mo5Pt", "space_group": "Immm", "property": "optical response and colour of a metal", "method": {"name": "r²SCAN", "program": "dft", "known_error": "In our tests on 21 metals, its reflectance near 633 nm missed the measured one by 4 percentage points in the median, but by 19 to 28 in copper, TiN and AuAl₂, and in an earlier test by 38 in VN."}, "notes": ["The spectrum is that of independent particles, without local fields or spin–orbit coupling. The free electrons' damping isn't calculated, but taken as 0.1 eV. The transitions between bands are smeared by 0.1 eV, and their lifetimes, which would smooth peaks and dips, are left out.", "A reflectance is a flat surface's at normal incidence, and the colour is that of its mirror reflection in daylight. They and ε are means over polarisations. The film is free-standing and has that mean ε, and the sunlight is AM1.5G. The sphere is far smaller than the wavelength, and a value for a range is a mean over photon energy.", "The lowest plasmon is taken as the first energy at which ε₁ rises through zero with an ε₂ under 2, or under 5 if that zero is sharp. The strongest peak of energy loss can lie far higher. Over 8 eV ε₁ often grazes zero, so the plasmon can be many eV wide, and another zero could have counted. Its energy hasn't been tested against measurement."], "values": {"unscreened_plasma_energy_of_free_electrons_eV": 4.54, "least_unscreened_plasma_energy_over_polarisations_eV": 4.31, "polarisation_of_plasmon_and_onset": "along b", "lowest_plasmon_eV": 15.04, "interband_onset_eV": null, "reflectance_percent": {"450 nm": 54, "550 nm": 60, "633 nm": 62, "650 nm": 62}, "permittivity_at_633_nm": {"ε1": -2.1, "ε2": 32}, "interband_ε2": {"0.5 eV": 114, "0.75 eV": 60, "1 eV": 40, "1.25 eV": 38, "1.5 eV": 37, "2 eV": 31, "3 eV": 19, "5 eV": 15}, "plasmonic_quality_−ε1/ε2_at_633_nm": 0.06, "colour_CIELAB": {"L*": 82, "a*": 0, "b*": 5, "C*": 5}, "sunlight_absorbed_by_an_opaque_piece_percent": 37, "daylight_through_a_10_nm_film_percent": 16, "width_of_hyperbolic_range_eV": 0.0, "absorption_of_a_small_sphere_in_water_um2_per_um3": {"400 to 700 nm": 11, "700 to 1350 nm": 3.7}, "mean_interband_ε2_from_800_to_2500_nm": 51}, "structure": {"cell": {"a": 4.549, "b": 6.421, "c": 13.636}, "sites": [["Ta", "4g", 0, 0.2422, 0], ["Ta", "8l", 0, 0.254, 0.3308], ["Mo", "2b", 0, 0.5, 0.5], ["Mo", "4i", 0, 0, 0.1672], ["Mo", "4j", 0.5, 0, 0.3371], ["Pt", "2c", 0.5, 0.5, 0]], "relaxed_in": "r²SCAN", "starting_structure": "a calculated one from the Alexandria database"}, "ground_state": {"method": "r²SCAN", "program": "dft", "energy_above_hull_meV_per_atom": 0, "magnetic_order": "none"}, "notes_on_the_results": {"notes": ["The free electrons' plasma energy is 4.54 eV (4.4 along a, 4.9 along b and 4.3 along c). The plasmon is given for light polarised along b, where the crystal conducts best. That polarisation's ε₁ first rises through zero at 1.31 eV, but with an ε₂ of 39 that is too damped to count as a plasmon. The lowest zero that is sharp, or has little loss, is the plasmon at 15.04 eV.", "For light polarised along b, the ε₂ of the transitions between bands is already over 1 at 0.3 eV, the lowest energy that is looked at, so no onset is given. A clear window, in which it stays under 1 just above the plasmon, is looked for only where the plasmon lies under 5 eV.", "The absorption of a small sphere of it in water has no strong, clear peak between 0.5 and 5 eV, but rises to 35 μm² per μm³ by 5 eV. The sphere's plasmon needs ε₁ near −3.5 and a small ε₂.", "From 1.17 eV to 1.94 eV, ε₁ is negative for one polarisation and positive for another, and that is the widest of several such stretches. But to count as hyperbolic it has to be larger in size than ε₂ in both, and no such range is 0.05 eV wide. Within that stretch it comes nearest at 1.83 eV, where ε is 3.8 + 36i along a, −1.2 + 33i along b and −3.4 + 32i along c."]}, "run_times": {"this_property": ["r²SCAN single point with independent-particle optics (12 atoms, 320 k-points, 160-point k-mesh for the optics, 204 bands, k·p interpolation between the k-points): 2.5 min on 4 vCPUs (AMD EPYC)."]}}